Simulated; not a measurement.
{"formula": "SrAgCu2F8", "space_group": "I-4", "property": "magnetic ordering temperature, exchange couplings and magnons", "method": {"name": "r²SCAN+U (U = 3 eV on Cu) fit to collinear orders' energies, with a classical Monte Carlo", "program": "The DFT code and UppASD 6.0.2", "known_error": "Our tests had too few crystals with such spins to give its error."}, "notes": ["These values belong to the calculated collinear order, which may well not be the real one, and another order would have others.", "The couplings are from the energies of collinear orders, with the relaxed crystal held. 22 runs were made, in cells of up to 24 atoms. The k-meshes have 60 to 128 points.", "The Curie–Weiss temperature is much rougher than an ordering temperature, and can have the wrong sign where couplings compete.", "With the same couplings, quantum spins S would have mean-field and Curie–Weiss temperatures (S + 1)/S times as large as these classical ones.", "With a U the couplings and magnons may still be too strong. Classical spins order too low, which can hide that in the temperature.", "An element's sites are numbered as they come in the structure.", "The remaining notes are on the crystal's structure and ground state.", "r²SCAN+U can choose the wrong magnetic order, or give one to a crystal that really has none.", "Where Cu is beyond divalent, the gap and the moments can be false: r²SCAN with a U gave both to LaCuO₃, whose films are paramagnetic metals (Wang et al., arXiv:2504.07369, 2025)."], "caution": "Some of these results are doubtful; see the notes after them.", "values": {"curie_temperature_K": null}, "structure": {"cell": {"a": 5.506, "c": 10.65}, "sites": [["Ag", "2a", 0, 0, 0], ["Sr", "2c", 0, 0.5, 0.25], ["Cu", "2b", 0, 0, 0.5], ["Cu", "2d", 0, 0.5, 0.75], ["F", "8g", 0.1346, 0.2036, 0.8], ["F", "8g", 0.1663, 0.7095, 0.4577]], "relaxed_in": "r²SCAN+U (U = 3 eV on Cu)", "starting_structure": "a calculated one from the Alexandria database"}, "ground_state": {"method": "r²SCAN+U", "program": "dft", "energy_above_hull_meV_per_atom": 115, "magnetic_order": "ferrimagnetic", "kind_of_order_is_decided_in_this_method": false}, "notes_on_the_results": {"notes": ["Without a U, this fit gave KCuF₃ five times its measured temperature, so with spins on Cu none of the figures below is given as a value.", "They are fitted to E = −Σ J e·e over pairs of unit vectors, so a positive J favours parallel spins. There are 14 couplings, out to 7.7 Å, which take in those of longer bonds. Of the couplings, 11 are too small to tell from none, and taken as none. The fit has no separate term for 2 bonds within that reach, the shortest at 6.71 Å, so their couplings are either missing or taken in by others. The fit misses the energies by 0.24 meV per spin, where those energies span 20 meV per spin. With only 7 of the couplings it misses by 0.27, so the others may be standing in for something else, and the results are rough. The spins are Ag 1.0, Cu1 1.0 and Cu2 1.0 μB, by the orders' net moments. Divalent silver is like divalent copper, for which KCuF₃ came out over four times too warm, and it has hardly been tested here.", "The chief couplings in meV, each with the first atom's number of such neighbours and how their spins lie: Ag–Cu1 −7.15 (4 at 3.89 Å, opposed); Cu2–Cu2 −0.33 (4 at 5.51 Å, parallel); Cu1–Cu2 −0.21 (4 at 6.71 Å, opposed).", "All of one atom's couplings add up to: Ag +28.6, Cu1 +29.4, Cu2 −0.46 meV. In such a sum each counts as positive where it favours this order. In the model, parallel spins lie 20 meV per spin above this order, with the structure held.", "Cooled in UppASD, the model ends in a spiral or canted state, 0.20 meV per spin below this order. That gain is 2.0% of the cooled state's energy. In that state the Cu2–Cu2 pairs at 5.51 Å that are parallel in this order have a mean cosine of −0.78, and the Cu1–Cu2 pairs at 6.71 Å that are opposed in this order have a mean cosine of −0.33. The gain is under twice what the fit misses its own energies by, so it doesn't show which state is really lower.", "In a classical Monte Carlo (UppASD) the cooled state orders at 47 K, against 111 K in mean field. That state isn't the collinear order that was calculated. In one direction its order has next to no stiffness, since its layers or chains are hardly coupled or since couplings cancel, and a lone layer or chain of such spins never quite orders. So the Monte Carlo's figure is only an estimate: the temperature at which the order spreads across the finite sample that was simulated, or across one of its layers. Whether and where the real crystal orders would depend on its anisotropy and on quantum fluctuations, which are left out. The Curie–Weiss temperature is −78 K for these classical spins. In a ferrimagnet the Curie–Weiss temperature describes only the susceptibility far above the transition, and says little about the transition itself.", "The remaining notes are on the crystal's structure and ground state.", "The magnetic order is undecided, since the lowest states are too close to rank with confidence.", "The crystal has moments on Ag, which has no U, and in our tests on such compounds the gap in r²SCAN+U was typically a third of HSE06's."]}, "run_times": {"this_property": ["r²SCAN+U single point, 4 runs (12 atoms, 128 k-points, spin-polarised): 13 to 15 s each on 4 vCPUs (AMD EPYC), summing to 56 s.", "r²SCAN+U single point, 18 runs (24 atoms, spin-polarised): from 9 s (64 k-points) to 69 s (72 k-points) on 16 vCPUs, summing to 8.0 min.", "UppASD, classical Heisenberg Monte Carlo temperature scan with the model's ground state (3 spins and 10 couplings per cell, supercells of some thousands of spins): 57 s on 16 vCPUs (AMD EPYC).", "Together these used 2.4 vCPU-hours."]}}